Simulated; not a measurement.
{"material": "amorphous Hf₇₀Y₃₀ oxide", "nominal_atomic_percent": {"Hf": 24.56, "O": 64.91, "Y": 10.53}, "how_its_cells_were_made": "The learned potential PET-MAD-S 1.6 cooled 6 melts of about 98 atoms (starting temperature 4300 to 4500 K) at 95 to 290 K/ps, with its pressure corrected to DFT's, to 45% of their starting temperature, and then to 300 K in a few ps. VASP, in r²SCAN+rVV10 without spin, then relaxed each glass's atoms and volume at 0 K. Springs kept the hot anions from pairing. So fast a quench leaves more disorder than a real glass has, and the composition may really crystallise or unmix.", "cell": "Number 6 of 6. One cell's values scatter about the glass's.", "atoms_in_the_cell": {"Hf": 25, "O": 65, "Y": 10}, "structure": {"method": "A learned potential's quench, last relaxed in r²SCAN+rVV10 by our DFT code.", "cubic_cell_side_angstrom": 10.82, "positions_angstrom": {"Hf": [[3.15, 10.0, 5.04], [7.42, 9.18, 9.87], [8.81, 10.77, 7.16], [5.68, 10.31, 6.97], [9.38, 8.85, 3.92], [6.15, 9.01, 3.59], [6.92, 1.97, 9.47], [1.56, 8.83, 2.4], [0.76, 8.97, 6.65], [0.54, 6.31, 8.69], [5.84, 3.87, 1.19], [0.63, 3.54, 10.64], [9.85, 0.22, 1.59], [5.2, 0.34, 1.28], [10.65, 9.07, 10.1], [3.06, 9.27, 9.5], [5.82, 4.57, 7.31], [4.62, 2.21, 4.26], [2.15, 1.16, 1.0], [9.26, 3.4, 2.23], [2.35, 3.98, 6.17], [10.63, 6.35, 1.64], [0.61, 1.2, 8.49], [7.75, 1.13, 3.93], [3.54, 5.46, 9.36]], "O": [[10.05, 1.49, 6.69], [4.31, 3.31, 6.22], [6.89, 7.46, 10.77], [10.48, 2.93, 9.01], [7.31, 3.22, 7.76], [2.46, 2.84, 4.34], [0.58, 8.31, 4.34], [7.3, 9.37, 7.76], [5.9, 5.54, 5.57], [8.46, 0.86, 8.9], [5.68, 1.14, 8.12], [10.36, 8.82, 1.93], [5.78, 0.42, 3.39], [5.45, 2.16, 0.37], [0.05, 7.05, 6.78], [1.62, 5.25, 10.26], [0.15, 4.62, 2.85], [9.79, 0.19, 3.76], [7.52, 4.52, 2.22], [8.21, 1.58, 1.9], [1.12, 0.09, 2.37], [0.36, 3.95, 5.71], [8.94, 9.85, 0.15], [3.65, 1.2, 2.4], [1.34, 10.65, 5.52], [9.38, 6.78, 3.18], [1.68, 6.72, 2.21], [9.23, 2.71, 4.1], [1.75, 8.91, 0.38], [4.61, 3.78, 8.9], [8.85, 5.48, 5.65], [3.6, 10.8, 0.04], [3.34, 9.09, 3.3], [4.32, 6.04, 7.59], [1.33, 8.24, 8.68], [6.49, 0.04, 10.48], [3.74, 7.37, 10.03], [2.7, 8.49, 6.23], [1.99, 2.11, 9.83], [10.57, 10.13, 8.16], [10.54, 7.03, 10.58], [10.61, 2.18, 1.27], [4.68, 3.78, 2.89], [7.03, 5.99, 8.15], [9.84, 4.71, 0.59], [7.26, 3.8, 10.46], [2.13, 3.17, 1.24], [4.59, 5.2, 0.46], [2.31, 10.74, 8.32], [5.11, 9.04, 5.39], [5.56, 7.07, 3.21], [9.57, 9.21, 5.99], [4.73, 9.37, 8.42], [1.97, 5.15, 7.85], [7.88, 9.84, 2.93], [2.5, 5.6, 4.88], [9.05, 8.12, 9.0], [9.65, 5.41, 8.4], [1.79, 2.24, 7.12], [4.24, 0.67, 5.82], [7.37, 0.23, 5.76], [7.63, 7.98, 4.74], [6.54, 2.65, 4.46], [0.37, 0.22, 10.6], [5.56, 9.24, 1.63]], "Y": [[2.57, 4.54, 2.8], [9.35, 3.67, 7.03], [0.09, 5.94, 4.8], [7.33, 5.79, 4.04], [8.42, 7.25, 6.99], [4.99, 7.3, 1.01], [8.19, 5.76, 9.99], [0.43, 1.74, 4.78], [3.65, 1.84, 8.2], [4.19, 6.89, 5.58]]}}, "density": {"method": "The volume that VASP's r²SCAN+rVV10 gave after the learned potential's quench.", "known_error": "It was 4% from the measured density (root mean square) in 45 oxide glasses and dense films.", "g_per_cm3": 8.38}, "thermal_conductivity": {"method": "Calculated by the harmonic theory of Allen and Feldman, in r²SCAN+rVV10 without spin, by our plane-wave PAW DFT code. That relaxed the cell's atoms again at its volume, to 0.003 eV/Å, and found its force constants by perturbation theory, at 500 eV and Γ. They were interpolated to 4×4×4 wavevectors, with the long-ranged forces of the Born charges. A mode's diffusivity sums its couplings to the others by the heat flux, and we gave that sum's delta function a Gaussian's standard deviation of 1.1 meV, which is four spacings of the lower half of the modes. The modes have Bose–Einstein statistics, and the structure is frozen at every temperature. Anharmonicity, the long free paths of sound waves, any electrons' heat and a film's interfaces are left out.", "known_error": "It usually reads low, and it failed its check on films. For about 55 bulk oxide glasses at room temperature, it gave a median 0.8 of the measured value, and 0.65 to 1.1 for eight in ten. About a quarter of those were measured as diffusivities, which we multiplied by our own heat capacities. For 19 oxide and nitride films the median was 0.8 too, but that range was 0.5 to 1.6, and it predicted the changes between one laboratory's films no better than assuming none. In–Zn and In–Ga–Zn oxides read 0.45 to 0.75, and no oxide of Hf or Zr could be checked. Other temperatures are nearly unchecked, and the cold values can be much lower still, as Si₃N₄'s was at 100 K.", "at_300_k_w_per_m_k": 0.857, "along_x_y_and_z_at_300_k_w_per_m_k": [0.841, 0.899, 0.831], "by_temperature_w_per_m_k": {"100 K": 0.437, "150 K": 0.599, "200 K": 0.716, "250 K": 0.799, "300 K": 0.857, "400 K": 0.928, "500 K": 0.966, "600 K": 0.989}}, "dielectric_response": {"method": "Perturbation theory in r²SCAN+rVV10 by our DFT code, on a shifted 2×2×2 mesh, with the ions' part from the harmonic modes at Γ. One soft mode can dominate that part in a cell.", "known_error": "These weren't themselves checked against measurements. In 356 oxide cells both constants were a median 2% above those of a method in VASP, whose static constant erred by about 25% against measured oxides. That one was 1.6 to 1.8 times too high for five of nine films with much La or Zr, and only 0.4 to 0.6 of the four highest measured constants, those of Nb₂O₅, SrTa₂O₆, LaLuO₃ and a bismuth borate.", "electronic_dielectric_constant": 4.29, "static_dielectric_constant": 20.8, "mean_born_charges_e": {"Hf": 4.88, "O": -2.49, "Y": 3.97}}, "notes_on_the_results": {"remarks": ["1 of the 6 melts showed Bragg peaks at first, and ended amorphous only when cooled again, faster."]}, "run_times": ["r²SCAN+rVV10 relaxation, perturbation theory with a field and Allen–Feldman sums in our DFT code (100 atoms): 781 s on 16 vCPUs (AMD EPYC)."]}